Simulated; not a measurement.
{"material": "ZrO2 with Be on 6.25% of the cation sites and compensating vacancies on 3.12% of the O sites, stress-free", "series": ["ZrO2 with 2 X on cation sites and 2 anion vacancies, in a cell of 32 formula units, stress-free: the element X changes", "Fluorite oxides with 2 Be on cation sites and 2 anion vacancies, in a cell of 32 formula units, stress-free: the host changes", "ZrO2 with n Be on cation sites and n anion vacancies, in a cell of 32 formula units, stress-free: the number n changes"], "method": "Plane-wave PAW DFT in our DFT code, with static nuclei, in a neutral periodic cell of 32 formula units, Zr30Be2O62. Structures were searched with the learned potential PET-MAD, which also proposed the steps, and relaxed on r²SCAN+rVV10's forces at the k-point (¼, ¼, ¼). Values in r²SCAN, PBEsol and LDA are each relaxed again in that functional, on its own lattice, and HSE06's are single points on the r²SCAN+rVV10 structures. Energies, gaps and charges are taken on four k-points that include Γ, after a search for lower electronic states, which also tries spin in the main method, and in the others if the gap is narrow. A gap is between the last filled and the first empty level there, a defect's included. The smooth cutoff is centred at 570 eV, or 510 eV in HSE06. The cell's edges are free and its angles held, but for the monoclinic phase's own. The polar phase's long axis is a, its polar and spacer layers alternate along b, and its polar axis is c. Space groups are those of the pure oxides. Each phase was tested for a plateau by relaxing its atoms further, towards 0.001 eV/Å, and then its cell if they moved, and any fall of over 0.5 meV per formula unit was kept. The cations are in one fixed quasi-random arrangement. Coordinations are Hoppe's effective ones, with their weighted bond lengths. PET-MAD tried each compensating vacancy or guest anion on each site in turn, separately in each stress-free phase. With several such vacancies that reaches only a few of their arrangements, so a phase's lowest one may lie several to tens of meV per formula unit under the one that is given. The search for the tetragonal phase leans against forms in which Hf and Zr lose their eighth bond, and of two searches for a sevenfold phase, one that keeps it whole is preferred to one that half collapses. Two cells' levels are lined up by the mean electrostatic potential at their O atoms. There is no vibrational, surface or interface energy.", "known_errors": ["The checks against measurements give mean differences, for r²SCAN+rVV10 unless another method is named. Our marks were set beforehand. A value's is in brackets, and changes between compositions or stresses have to be within 50% of their size, with 80% going the right way.", "The polar phase's lattice constants, against measured ones of HfO2 with Ce, Y or Zr and of ZrO2: 0.6% off on 16 values (mark 1%). This met our marks.", "The HSE06 gap, against a film of Hf0.5Zr0.5O2: 6% too high on 1 value (mark 10%). This met our marks.", "The tetragonal phase's energy over the monoclinic's at 0 K, against the heats of that change in hot HfO2 and ZrO2: 28% too high on 2 values (mark 30%); the change is 98% off. This missed our marks.", "Whether the dopants with which one lab found a high remanent polarisation (Y, La, Sr, Ba, Nd, Sm and Er) favour polar over monoclinic HfO2, at 6.25%, more than those with a low one (Al, Ga, In, Mg, Co and Ni): 42 of 42 pairs go the right way. This met our marks. The order within either group wasn't tested.", "Which way HfO2's phases move with more Y, Sr, Ba, Mg or Ce, against experiment: 5 of 6 go the right way. This met our marks. The wrong one is Mg's.", "Other dopants weren't checked, nor the effects of vacancies or strain.", "VASP's r²SCAN+rVV10 differs by 6% on 23 energies (of 36 meV per formula unit on average).", "In undoped crystals, on 33 energies (of 47 meV per formula unit on average), the differences from the RPA are 6% for r²SCAN+rVV10, 33% for r²SCAN, 13% for PBEsol, 35% for LDA and 50% for HSE06.", "A doped cell's stress-free phases are searched twice, the second time harder. So a lower form may remain.", "Another quasi-random arrangement of the dopants changed 84 energies between phases by 24% on average, and 28 meV per formula unit at most."], "energy_over_the_polar_phase_meV_per_formula_unit": {"monoclinic (P2₁/c)": {"r²SCAN+rVV10": -42.2, "r²SCAN": -57.1, "PBEsol": -58.6, "LDA": -46.5, "HSE06": -71.0, "methods_agree_on_the_sign": "yes"}, "antipolar orthorhombic (Pbca)": {"r²SCAN+rVV10": -1.9, "r²SCAN": 1.6, "PBEsol": 0.4, "LDA": -0.9, "HSE06": 4.7, "methods_agree_on_the_sign": "too close to tell"}, "tetragonal (P4₂/nmc)": {"r²SCAN+rVV10": -39.6, "r²SCAN": -31.8, "PBEsol": -39.3, "LDA": -57.7, "HSE06": -28.7, "methods_agree_on_the_sign": "yes"}}, "lowest_of_these": {"r²SCAN+rVV10": "monoclinic", "r²SCAN": "monoclinic", "PBEsol": "monoclinic", "LDA": "tetragonal", "HSE06": "monoclinic"}, "r²SCAN+rVV10_over_the_polar_phase_in_two_other_quasi_random_arrangements_searched_once_meV_per_formula_unit": [{"monoclinic": -20.8, "antipolar": -15.8, "tetragonal": -7.6}, {"monoclinic": -42.1, "antipolar": -0.8, "tetragonal": -41.1}], "changes": {"from": "ZrO2, stress-free", "the monoclinic (P2₁/c) phase's energy over the polar phase's, in meV per formula unit": {"r²SCAN+rVV10": -8.0, "r²SCAN": -6.7, "PBEsol": -5.9, "LDA": -7.0, "HSE06": -8.3, "methods_agree_on_the_sign": "yes"}, "the antipolar orthorhombic (Pbca) phase's energy over the polar phase's, in meV per formula unit": {"r²SCAN+rVV10": 11.9, "r²SCAN": 11.6, "PBEsol": 11.6, "LDA": 12.3, "HSE06": 12.1, "methods_agree_on_the_sign": "yes"}, "the tetragonal (P4₂/nmc) phase's energy over the polar phase's, in meV per formula unit": {"r²SCAN+rVV10": -66.4, "r²SCAN": -62.2, "PBEsol": -65.3, "LDA": -67.8, "HSE06": -60.4, "methods_agree_on_the_sign": "yes"}, "the polar phase's gap, in eV": {"r²SCAN+rVV10": -0.42, "r²SCAN": -0.36, "PBEsol": -0.3, "LDA": -0.37, "HSE06": -0.38, "methods_agree_on_the_sign": "yes"}, "the polar phase's last filled and first empty levels, in eV": {"HSE06": [0.0, -0.38]}}, "phases": {"polar orthorhombic (Pca2₁)": {"search": "PET-MAD relaxed 235 starts, of which 205 kept this phase, and r²SCAN+rVV10 refined 18.", "r²SCAN+rVV10": {"a_b_c_A": [5.265, 5.057, 5.096], "volume_per_cation_site_A3": 33.92, "by_element": {"Be": {"coordination": 3.0, "bond_A": 1.561, "bader_charge_e": 1.75}, "Zr": {"coordination": 6.6, "bond_A": 2.139, "bader_charge_e": 2.69}, "O": {"coordination": 3.1, "bond_A": 2.081, "bader_charge_e": -1.36}}, "mean_anion_shifts_from_fluorite_A": {"tetragonal_along_a": 0.345, "polar_along_c": 0.225, "antipolar_along_c": 0.261}, "rms_shift_from_the_pure_phase_A": 0.2}, "r²SCAN": {"a_b_c_A": [5.281, 5.068, 5.111]}, "PBEsol": {"a_b_c_A": [5.252, 5.047, 5.084]}, "LDA": {"a_b_c_A": [5.207, 5.012, 5.045]}, "gap_eV": {"r²SCAN+rVV10": 3.98, "r²SCAN": 4.04, "PBEsol": 3.57, "LDA": 3.53, "HSE06": 5.14}, "lowest_sites_found": [{"what": "anion vacancy", "bonded_sites": ["Be", "Zr", "Zr"], "nearest_dopant_A": 2.1, "nearest_vacancy_A": 2.7}, {"what": "anion vacancy", "bonded_sites": ["Be", "Zr", "Zr"], "nearest_dopant_A": 2.0, "nearest_vacancy_A": 2.7}]}, "monoclinic (P2₁/c)": {"search": "PET-MAD relaxed 171 starts, of which 171 kept this phase, and r²SCAN+rVV10 refined 16.", "r²SCAN+rVV10": {"a_b_c_A": [5.333, 5.151, 5.178], "angles_deg": [90.0, 90.0, 99.5], "volume_per_cation_site_A3": 35.07, "by_element": {"Be": {"coordination": 3.0, "bond_A": 1.559, "bader_charge_e": 1.76}, "Zr": {"coordination": 6.6, "bond_A": 2.134, "bader_charge_e": 2.68}, "O": {"coordination": 3.1, "bond_A": 2.081, "bader_charge_e": -1.35}}}, "r²SCAN": {"a_b_c_A": [5.352, 5.166, 5.185], "angles_deg": [90.0, 90.0, 99.6]}, "PBEsol": {"a_b_c_A": [5.321, 5.141, 5.17], "angles_deg": [90.0, 90.0, 99.8]}, "LDA": {"a_b_c_A": [5.274, 5.101, 5.136], "angles_deg": [90.0, 90.0, 99.8]}, "gap_eV": {"r²SCAN+rVV10": 4.11, "r²SCAN": 4.17, "PBEsol": 3.67, "LDA": 3.65, "HSE06": 5.24}, "last_filled_and_first_empty_levels'_shifts_from_the_polar_phase_eV": {"HSE06": [0.04, 0.14]}, "lowest_sites_found": [{"what": "anion vacancy", "bonded_sites": ["Be", "Zr", "Zr"], "nearest_dopant_A": 2.1, "nearest_vacancy_A": 2.8}, {"what": "anion vacancy", "bonded_sites": ["Be", "Zr", "Zr"], "nearest_dopant_A": 2.0, "nearest_vacancy_A": 2.8}]}, "antipolar orthorhombic (Pbca)": {"search": "PET-MAD relaxed 171 starts, of which 170 kept this phase, and r²SCAN+rVV10 refined 18.", "r²SCAN+rVV10": {"a_b_c_A": [5.226, 5.05, 5.102], "volume_per_cation_site_A3": 33.66, "by_element": {"Be": {"coordination": 3.0, "bond_A": 1.569, "bader_charge_e": 1.76}, "Zr": {"coordination": 6.6, "bond_A": 2.14, "bader_charge_e": 2.68}, "O": {"coordination": 3.1, "bond_A": 2.084, "bader_charge_e": -1.35}}}, "r²SCAN": {"a_b_c_A": [5.236, 5.064, 5.116]}, "PBEsol": {"a_b_c_A": [5.216, 5.04, 5.091]}, "LDA": {"a_b_c_A": [5.175, 5.004, 5.051]}, "gap_eV": {"r²SCAN+rVV10": 4.11, "r²SCAN": 4.12, "PBEsol": 3.62, "LDA": 3.62, "HSE06": 5.22}, "last_filled_and_first_empty_levels'_shifts_from_the_polar_phase_eV": {"HSE06": [-0.01, 0.07]}, "lowest_sites_found": [{"what": "anion vacancy", "bonded_sites": ["Be", "Zr", "Zr", "Zr"], "nearest_dopant_A": 2.2, "nearest_vacancy_A": 2.9}, {"what": "anion vacancy", "bonded_sites": ["Be", "Zr", "Zr"], "nearest_dopant_A": 2.0, "nearest_vacancy_A": 2.9}]}, "tetragonal (P4₂/nmc)": {"search": "PET-MAD relaxed 179 starts, of which 177 kept this phase, and r²SCAN+rVV10 refined 15.", "r²SCAN+rVV10": {"a_b_c_A": [5.069, 5.075, 5.166], "volume_per_cation_site_A3": 33.23, "by_element": {"Be": {"coordination": 3.9, "bond_A": 1.68, "bader_charge_e": 1.77}, "Zr": {"coordination": 6.6, "bond_A": 2.144, "bader_charge_e": 2.69}, "O": {"coordination": 3.1, "bond_A": 2.093, "bader_charge_e": -1.36}}, "rms_shift_from_the_pure_phase_A": 0.24, "share_of_Hf_and_Zr_with_eight_bonds_of_those_that_vacancies_allow": 1}, "r²SCAN": {"a_b_c_A": [5.08, 5.087, 5.191]}, "PBEsol": {"a_b_c_A": [5.06, 5.064, 5.146]}, "LDA": {"a_b_c_A": [5.026, 5.024, 5.081]}, "gap_eV": {"r²SCAN+rVV10": 4.46, "r²SCAN": 4.47, "PBEsol": 3.97, "LDA": 3.94, "HSE06": 5.59}, "last_filled_and_first_empty_levels'_shifts_from_the_polar_phase_eV": {"HSE06": [-0.07, 0.38]}, "lowest_sites_found": [{"what": "anion vacancy", "bonded_sites": ["Be", "Zr", "Zr", "Zr"], "nearest_dopant_A": 2.1, "nearest_vacancy_A": 5.7}, {"what": "anion vacancy", "bonded_sites": ["Be", "Zr", "Zr", "Zr"], "nearest_dopant_A": 2.1, "nearest_vacancy_A": 5.7}]}, "non-polar orthorhombic (Pbcn)": {"search": "PET-MAD relaxed 387 starts, of which 0 kept this phase, and r²SCAN+rVV10 refined 2.", "not_found": "In r²SCAN+rVV10 it relaxed to a structure nearer to the tetragonal phase. It ended 0.38 Å rms from the pure tetragonal phase, with 6 atoms over 0.7 Å from its sites, and 18% of the way to the polar phase. That end lies at -8.3 meV per formula unit from the polar phase."}}, "r²SCAN+rVV10_structure_of_the_polar_phase": {"cell_A": [[10.531, 0.0, 0.0], [0.0, 10.114, 0.0], [0.0, 0.0, 10.192]], "fractional_positions": {"Be": "0.0475 0.9134 0.0061; 0.2282 0.5356 0.3528", "Zr": "0.0149 0.0077 0.4979; 0.9735 0.2246 0.2462; 0.9844 0.2405 0.7525; 0.0125 0.5270 0.9837; 0.0098 0.5063 0.5005; 0.9900 0.7419 0.2438; 0.9836 0.7483 0.7445; 0.2290 0.0198 0.2388; 0.2305 0.0103 0.7538; 0.2547 0.2432 0.9812; 0.2638 0.2395 0.4969; 0.2356 0.5127 0.7442; 0.2677 0.7364 0.0036; 0.2638 0.7525 0.4995; 0.5111 0.0131 0.9980; 0.5154 0.0065 0.5002; 0.4980 0.2381 0.2562; 0.4843 0.2442 0.7475; 0.5154 0.5134 0.9940; 0.5123 0.5109 0.4946; 0.4822 0.7438 0.2454; 0.4840 0.7452 0.7471; 0.7365 0.0065 0.2414; 0.7350 0.0144 0.7495; 0.7692 0.2429 0.9970; 0.7672 0.2444 0.4994; 0.7344 0.5123 0.2451; 0.7326 0.5111 0.7456; 0.7672 0.7497 0.9975; 0.7655 0.7440 0.4953", "O": "0.1433 0.2011 0.1419; 0.1125 0.1401 0.3749; 0.1350 0.1414 0.6212; 0.1249 0.1569 0.8662; 0.1818 0.4079 0.4175; 0.0676 0.4105 0.6764; 0.1817 0.4220 0.9360; 0.1234 0.6473 0.1152; 0.1165 0.6376 0.3730; 0.1347 0.6442 0.6191; 0.1176 0.6497 0.8635; 0.0665 0.9173 0.1623; 0.1815 0.9091 0.4128; 0.0709 0.9081 0.6708; 0.1785 0.9086 0.9311; 0.3798 0.1352 0.1226; 0.3655 0.1062 0.3704; 0.3852 0.1104 0.6217; 0.3665 0.1054 0.8719; 0.4286 0.3427 0.4202; 0.3153 0.3430 0.6743; 0.4255 0.3468 0.9257; 0.3956 0.6207 0.1148; 0.3566 0.6060 0.3731; 0.3844 0.6091 0.6220; 0.3661 0.6095 0.8697; 0.3198 0.8546 0.1726; 0.4339 0.8399 0.4288; 0.3172 0.8460 0.6747; 0.4318 0.8464 0.9227; 0.6337 0.1480 0.1244; 0.6189 0.1409 0.3749; 0.6351 0.1478 0.6240; 0.6092 0.1463 0.8751; 0.5592 0.4088 0.1739; 0.6783 0.4053 0.4188; 0.5660 0.4111 0.6726; 0.6819 0.4113 0.9227; 0.6392 0.6447 0.1217; 0.6123 0.6435 0.3708; 0.6341 0.6453 0.6200; 0.6166 0.6495 0.8711; 0.5656 0.9130 0.1760; 0.6837 0.9098 0.4270; 0.5668 0.9123 0.6767; 0.6830 0.9161 0.9302; 0.8736 0.1081 0.1253; 0.8659 0.1031 0.3734; 0.8856 0.1088 0.6207; 0.8533 0.1264 0.8622; 0.8350 0.3536 0.1721; 0.9325 0.3412 0.4197; 0.8198 0.3495 0.6680; 0.9357 0.3502 0.9269; 0.8864 0.6056 0.1221; 0.8642 0.6065 0.3711; 0.8840 0.6110 0.6220; 0.8649 0.6125 0.8693; 0.8171 0.8359 0.1814; 0.9365 0.8384 0.4269; 0.8170 0.8456 0.6772; 0.9394 0.8406 0.9329"}}, "run_times": ["one phase's search with PET-MAD, and its r²SCAN+rVV10 relaxations in our DFT code, 20 runs (94 atoms): 569 to 4,742 s each on 8 vCPUs (AMD EPYC).", "tighter r²SCAN+rVV10 relaxations of the phases in our DFT code, 12 runs (94 atoms): 41 to 274 s each on 8 vCPUs (AMD EPYC, Intel Xeon).", "r²SCAN+rVV10 single points in our DFT code, with a search for lower electronic states and Bader charges (94 atoms): 707 s on 16 vCPUs (AMD EPYC).", "the phases, bands and saddle relaxed again in r²SCAN, in our DFT code, with steps from PET-MAD (94 atoms): 922 s on 8 vCPUs (AMD EPYC).", "tighter r²SCAN relaxations of the phases in our DFT code (94 atoms): 458 s on 8 vCPUs (Intel Xeon).", "r²SCAN single points in our DFT code, with a search for lower electronic states (94 atoms): 334 s on 16 vCPUs (AMD EPYC).", "the phases, bands and saddle relaxed again in PBEsol, in our DFT code, with steps from PET-MAD (94 atoms): 621 s on 8 vCPUs (AMD EPYC).", "tighter PBEsol relaxations of the phases in our DFT code (94 atoms): 328 s on 8 vCPUs (Intel Xeon).", "PBEsol single points in our DFT code, with a search for lower electronic states (94 atoms): 63 s on 16 vCPUs (AMD EPYC).", "the phases, bands and saddle relaxed again in LDA, in our DFT code, with steps from PET-MAD (94 atoms): 709 s on 8 vCPUs (AMD EPYC).", "tighter LDA relaxations of the phases in our DFT code (94 atoms): 150 s on 8 vCPUs (Intel Xeon).", "LDA single points in our DFT code, with a search for lower electronic states (94 atoms): 54 s on 16 vCPUs (AMD EPYC).", "HSE06 single points in our DFT code, with a search for lower electronic states (94 atoms): 57 s on one H200.", "r²SCAN+rVV10 single points in our DFT code, with a search for lower electronic states, 2 runs (94 atoms): 119 s each on 16 vCPUs (AMD EPYC)."]}